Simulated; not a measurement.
{"formula": "NdAlO3", "space_group": "R-3c", "property": "relaxed structure and ground state", "method": {"name": "revPBE+D3", "program": "our DFT code", "in_general": "The crystal is relaxed with density functional theory in our DFT code, a plane-wave PAW code, using revPBE+D3, with spin. That is revPBE, a GGA functional, with the D3(BJ) correction for dispersion forces. DFT starts from a learned potential's guess (PET-MAD or PET-OMat) where that lies near the starting structure, and from the starting structure too where the guess goes far. A few collinear magnetic orders are tried wherever a moment survives, and the relaxation keeps the starting symmetry unless such an order lowers it. All this is at 0 K, for perfectly ordered crystals, without zero-point energy, spin–orbit coupling or a Hubbard U.", "caveats": ["Holding 4f in the core can leave false steps in formation energy against La and Lu, which keep it in the valence. We haven't measured them in revPBE+D3. A frozen 4f shell overstates the lanthanides' contraction. In our r²SCAN tests against measured cells, insulators' volumes were typically 2% too large with Pr or Nd and 1 to 2% too small with Dy to Tm, against 0.5% too large with Y, La or Lu.", "Our PAW files hold the 4f electrons of Nd in the core, as those of a trivalent ion, so its 4f moments and levels are left out unless a method treats that shell by name."]}, "notes": ["Nd is calculated as trivalent, with its 4f electrons held in the core, so their moment and levels are left out. Its PAW file is pslibrary's, regenerated by Quantum ESPRESSO 7.5's atomic code with an added f projector that was set by agreement with VASP.", "Holding 4f in the core can leave false steps in formation energy against La and Lu, which keep it in the valence. We haven't measured them in revPBE+D3. A frozen 4f shell overstates the lanthanides' contraction. In our r²SCAN tests against measured cells, insulators' volumes were typically 2% too large with Pr or Nd and 1 to 2% too small with Dy to Tm, against 0.5% too large with Y, La or Lu."], "structure": {"cell": {"a": 5.346, "c": 12.914}, "sites": [["Nd", "6a", 0, 0, 0.25], ["Al", "6b", 0, 0, 0], ["O", "18e", 0.4482, 0, 0.25]], "relaxed_in": "revPBE+D3", "starting_structure": "a calculated one from the Materials Project", "before_relaxation": {"space_group": "R-3c", "cell": {"a": 5.331, "c": 12.89}, "sites": [["Nd", "6a", 0, 0, 0.25], ["Al", "6b", 0, 0, 0], ["O", "18e", 0.4509, 0, 0.25]]}}, "values": {"volume_Å3_per_atom": 10.65, "density_g_per_cm3": 6.83, "formation_energy_eV_per_atom": -3.262, "band_gap_eV": 4.4, "least_direct_gap_eV": 4.4, "magnetic_order_without_4f_moments": "none"}, "notes_on_the_results": {"notes": ["Relaxed NdAlO₃: space group R-3c, 10 atoms in the primitive cell, 10.65 Å³ per atom, 6.83 g/cm³", "Neighbours: Nd has 12 O (3 at 2.40, 6 at 2.66 and 3 at 2.95 Å) [distorted NdO₁₂ cuboctahedron]. Al has 6 O at 1.90 Å [AlO₆ octahedron]. O has 2 Al at 1.90 Å (163° apart) and 4 Nd (1 at 2.40, 2 at 2.66 and 1 at 2.95 Å). The shortest Nd–Al distance is 3.23 Å, Nd–Nd 3.76 Å and Al–Al 3.76 Å.", "Formation energy: −3.262 eV per atom, from double hcp Nd (space group P6_3/mmc), fcc Al (space group Fm-3m) and O₂ molecules.", "Magnetism: no moments survive from a start with parallel spins. Nd's 4f moment is left out, since its 4f electrons are held in the core.", "Band gap (revPBE+D3): 4.40 eV, direct, at Γ. The valence bands are as high at the zone-boundary point k = (0, 0.5, 1), to within 0.01 eV. Here k is in the reciprocal axes of the conventional cell."]}, "run_times": {"this_calculation": ["Our DFT code, revPBE+D3 single point, 2 runs (10 atoms): 2 s (7×7×7 k-mesh) and 3 s (108 k-points, spin-polarised) on 4 vCPUs (AMD EPYC).", "Our DFT code, revPBE+D3 relaxation (10 atoms, 108 k-points, 5 steps): 4 s on 4 vCPUs (AMD EPYC).", "Our DFT code, revPBE+D3 single point with band energies, 2 runs (10 atoms, 108 k-points): 1 s (bands at 8 k-points) and 3 s (bands at 66 k-points) on 4 vCPUs (AMD EPYC).", "s-dftd3, D3 dispersion energies at several volumes (10 atoms): 2 s on 4 vCPUs (Intel Xeon).", "Together these used 60 vCPU-seconds."]}}